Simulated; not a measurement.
{"formula": "Y2MgSe4", "space_group": "Pnma", "property": "refractive index and optical absorption", "method": {"name": "r²SCAN+rVV10 by independent particles, moved to HSE06's gap, without excitons, local fields, phonons or spin–orbit coupling", "program": "dft", "known_error": "In our tests on 54 crystals with direct gaps over 1.2 eV, it missed the refractive index measured below the gap by 3% on average, while Abbe numbers were about a quarter too high, and absorption near the edge was often only half the measured."}, "notes": ["The onsets share the error of HSE06's gap. In our tests on 150 semiconductors to which it gave 1 to 4 eV, HSE06 missed the measured gap by 0.3 eV on average, and was up to about 1 eV too narrow in ionic ones.", "The remaining notes are on the crystal's structure and ground state.", "The gap in r²SCAN+rVV10 is typically 20 to 30% too narrow, by our tests."], "caution": "Some of these results are doubtful; see the notes after them.", "structure": {"cell": {"a": 14.013, "b": 8.168, "c": 6.794}, "sites": [["Y", "4a", 0, 0, 0], ["Y", "4c", 0.2339, 0.25, 0.4944], ["Mg", "4c", 0.4054, 0.25, 0.9145], ["Se", "4c", 0.0726, 0.25, 0.7466], ["Se", "4c", 0.4103, 0.25, 0.2828], ["Se", "8d", 0.1708, 0.5056, 0.2345]], "relaxed_in": "r²SCAN+rVV10", "starting_structure": "a calculated one from the Alexandria database"}, "values": {"refractive_index_at_long_wavelengths": 2.38, "electronic_permittivity": 5.65, "refractive_index_at_589_nm": 2.53, "refractive_index_at_589_nm_by_polarisation": {"along a": 2.53, "along b": 2.55, "along c": 2.51}, "birefringence_at_long_wavelengths": 0.022, "birefringence_at_589_nm": 0.039, "abbe_number": 12, "onset_of_direct_absorption_at_1_per_μm_eV": 3.39, "onset_above_band_gap_eV": 0.47, "onset_of_direct_absorption_at_10_per_μm_eV": 3.72, "direct_absorption_at_589_nm_per_μm": 0, "efficiency_of_an_ideal_solar_cell_0.5_μm_thick_by_direct_absorption_percent": 2.1}, "ground_state": {"method": "r²SCAN+rVV10", "program": "dft", "energy_above_hull_meV_per_atom": 26, "magnetic_order": "none"}, "notes_on_the_results": {"notes": ["Every transition is moved up by 0.49 eV, which makes the least direct gap 2.92 eV, as in HSE06. That is also its band gap.", "The transition across r²SCAN+rVV10's least direct gap, at Γ, is weak: its Kane energy 2|p|²/m is 0.14 eV, as a mean over polarisations (0.42 along a, 0.00 along b and 0.00 along c). The first transition at that point whose mean Kane energy is 1 eV or more lies 0.68 eV higher.", "Direct absorption that is under 1 per μm, but can still matter in a thick piece, begins at the least direct gap of 2.92 eV.", "Some polarisation reaches 1 per μm at 3.34 eV, and at 3.46 eV all of them do, a spread of 0.12 eV. By axis, it is first reached at 3.46 eV along a, 3.34 eV along b and 3.45 eV along c.", "Up to 10 eV, the mean ε₂, smoothed by 0.1 eV, has peaks of 8.3 at 4.5 eV and 8.2 at 6.7 eV.", "Sunlight (AM1.5G) offers 2.3 mA/cm² above the band gap of 2.92 eV, of which a film 500 nm thick on a mirror, with no reflection at its front, absorbs 0.9. With only the radiative loss of a perfect absorber with that gap, a film's efficiency would be 2.1%.", "Spin–orbit coupling, which is left out, narrows the least direct gap by 0.12 eV, and may move the onsets by as much.", "The remaining notes are on the crystal's structure and ground state.", "Another structure of this formula, one from the Materials Project in space group Fd-3m, lies 19 meV per atom below the crystal."]}, "run_times": {"this_property": ["HSE06 single point with band energies (28 atoms, 18 k-points, bands at 5 k-points): 97 s on 32 vCPUs (Intel Xeon).", "r²SCAN+rVV10 single point with independent-particle optics (28 atoms, 24 k-points, 12-point k-mesh for the optics, 370 bands, k·p interpolation between the k-points): 87 s on 16 vCPUs (Intel Xeon).", "r²SCAN+rVV10 single point with independent-particle optics (28 atoms, 24 k-points, 1 k-point for the optics, 91 empty bands): 45 s on 16 vCPUs (Intel Xeon).", "Together these used 87 vCPU-minutes."]}}